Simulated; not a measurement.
{"formula": "La3MgAlS7", "space_group": "P6_3", "property": "point defect", "of": {"defect": "Sc on Mg's site"}, "method": {"name": "HSE06 supercell at one k-point, with the atoms held where r²SCAN left them after a search in PBEsol, and corrected for its size", "program": "VASP 6.6.1, with our DFT code for the band gap and the permittivities, and pydefect 0.10.1 for the correction"}, "notes": ["Charges from +1 to −1 were calculated, in a supercell of 48 atoms whose images lie 10.3 Å apart. There, at one mean-value k-point, away from Γ, VASP relaxed eleven defect structures with PBEsol, and then, with r²SCAN, the best at each charge that the defect held. A relaxation stops, often at its first step in the second functional, once it is predicted to gain under 4 meV more in the first or 8 meV in the second, and that gain is counted. One that runs out of steps may have up to 50 meV left. The size correction (after Kumagai and Oba) uses a static permittivity of 15.4 to 20.0 by axis.", "VASP then ran HSE06 on four of the defect's structures and on the perfect cell, with the atoms held. Those are the states that were stable in r²SCAN or might become so, with any other spin that lay lowest in PBEsol but that neither of the two could hold, and the hybrid hasn't tested any other charge. The valence-band top is the perfect cell's highest level, moved by r²SCAN's step from its k-point to the true top, and the gap of 3.4 eV is HSE06's by our DFT code.", "Where Sc has a partly filled d or f shell, its levels are less sure, since its structures and spins come from semilocal functionals, and a hybrid too can misplace such a shell. Much of the conduction-band bottom lies on La, whose 4f levels r²SCAN misplaces, so the defect's levels are less sure than usual.", "Each charge's spin was chosen at a k-point that splits degenerate levels, and in PBEsol unless another came close there, so a higher one may be the true one. Only the nearest neighbours are listed, so longer bonds may be left out.", "The remaining notes are on the crystal's structure and ground state.", "The gap in r²SCAN is typically 20 to 30% too narrow, by our tests."], "caution": "Some of these results are doubtful; see the notes after them.", "values": {"host_band_gap_eV": 3.37, "stable_charges": [1, 0, -1], "transition_levels": [{"charges": "+1/0", "above_valence_band_eV": 2.91, "below_conduction_band_eV": 0.46}, {"charges": "0/-1", "above_valence_band_eV": 3.35, "below_conduction_band_eV": 0.02}]}, "structure": {"cell": {"a": 10.251, "c": 6.116}, "sites": [["La", "6c", 0.1396, 0.376, 0], ["Mg", "2a", 0, 0, 0.2909], ["Al", "2b", "1/3", "2/3", 0.4201], ["S", "2b", "1/3", "2/3", 0.7834], ["S", "6c", 0.0886, 0.234, 0.5473], ["S", "6c", 0.1031, 0.5833, 0.2743]], "relaxed_in": "r²SCAN", "starting_structure": "a calculated one from the Materials Project"}, "ground_state": {"method": "r²SCAN", "program": "our DFT code", "energy_above_hull_meV_per_atom": 0, "magnetic_order": "none"}, "notes_on_the_results": {"notes": ["As the Fermi level rises through the gap, the defect's charge goes from +1 to 0, then −1. (+1/0) lies 2.91 eV above the valence-band top and 0.46 eV below the conduction-band bottom. (0/−1) lies 3.35 eV above the valence-band top and 0.02 eV below the conduction-band bottom.", "Counting from the valence-band top, the study from r²SCAN's energies, in the same gap, has (+1/0) at 2.67 eV; (0/−1) unsettled at 3.35 eV. That study's energy at a charge of 0 isn't plain r²SCAN's, whose self-interaction tends to spread a carrier. The trapped electron's energy is taken from its orbital, as calculated in the same structure without that carrier.", "At a charge of +1, it has 6 S at 2.56 to 2.60 Å and 2 Mg at 3.10 to 3.12 Å, where Mg had 6 S at 2.57 to 2.62 Å and 2 Mg at 3.06 Å. At a charge of 0, with one unpaired electron and 66% of the atoms' spin on one Sc, it has 6 S at 2.59 to 2.64 Å and 2 Mg at 3.09 to 3.12 Å, where Mg had 6 S at 2.57 to 2.62 Å and 2 Mg at 3.06 Å. At a charge of −1, with two unpaired electrons and 52% of the atoms' spin on one Sc, it has 6 S at 2.64 Å and 2 Mg at 3.07 to 3.13 Å, where Mg had 6 S at 2.57 to 2.62 Å and 2 Mg at 3.06 Å.", "With self-interaction taken out, the study in r²SCAN traps an electron 0.70 eV from the conduction-band bottom, at a charge of 0. Methods can differ by half an eV or more on such a carrier, even on one structure.", "The level (0/−1) lies so near the conduction-band bottom that the charge −1 may not be stable. HSE06 often makes so wide a gap too narrow, by a few tenths of an eV or, in the widest, by over 2 eV, so levels may lie further from one edge or both than is given, and one just inside the true gap may be missed."], "on_the_method": {"known_error": "Twenty donors' levels were 0.13 eV from measured ones on average, but the eight deeper than 0.1 eV were 0.3 off and the worst 1.2."}}, "run_times": {"this_property": ["Our DFT code, r²SCAN single point (24 atoms, 36 k-points): 25 s on 4 vCPUs (Intel Xeon).", "Our DFT code, HSE06 single point with band energies (24 atoms, 36 k-points, bands at 1 k-point): 2.5 min on 32 vCPUs (Intel Xeon).", "Our DFT code, r²SCAN single point with band energies (24 atoms, 45 k-points, bands at 4 k-points): 27 s on 4 vCPUs (Intel Xeon).", "Our DFT code, r²SCAN DFPT Γ-point phonons, permittivity and Born charges with their ground state (24 atoms, 36 k-points, further k-points of its own for the field's response): 2.2 min on 16 vCPUs (AMD EPYC).", "pydefect, finite-size charge corrections, 19 runs: 1 to 3 s each on 4 vCPUs (AMD EPYC), summing to 40 s.", "Its runs, timed or not, include those on the perfect crystal, and the semilocal search for the defect's structures."]}}